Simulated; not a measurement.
{"formula": "Y3NiAl3Sn2", "space_group": "P-62m", "property": "Mössbauer parameters", "of": {"nucleus": "119Sn"}, "method": {"name": "r²SCAN", "program": "dft", "known_error": "In our tests its isomer shifts missed 27 measured ones by 0.12 mm/s on average, and its splittings were typically a quarter off, and too large for tin(II)."}, "notes": ["The parameters are for atoms at rest. Velocities are for the γ ray of 23.87 keV. The splitting has the sign of eQVzz, for the excited level's tabulated quadrupole moment Q of −132 mb (Stone, IAEA, INDC(NDS)-0833, 2021).", "The isomer shift is against CaSnO₃ or SnO₂, from the density at the nucleus by a straight line that is fitted to the measured shifts of 27 sites. How well it ranks similar crystals hasn't been tested.", "Spin–orbit coupling is left out, which can move the gradients at and beside Sn. In our tests it moved some heavy elements' by next to nothing, and Bi's in Bi₂Se₃ by over half."], "values": {"sites": {"Sn": {"isomer_shift_mm_per_s": 1.81, "quadrupole_splitting_mm_per_s": 1.31, "Vzz_1e21_V_per_m2": -15.8, "asymmetry": 0, "Vzz_axis": "along c"}}}, "structure": {"cell": {"a": 7.235, "c": 4.267}, "sites": [["Y", "3f", 0.385, 0, 0], ["Ni", "1a", 0, 0, 0], ["Al", "3g", 0.7831, 0, 0.5], ["Sn", "2d", "1/3", "2/3", 0.5]], "relaxed_in": "r²SCAN", "starting_structure": "a calculated one from the Alexandria database"}, "ground_state": {"method": "r²SCAN", "program": "dft", "energy_above_hull_meV_per_atom": 52, "magnetic_order": "none"}, "notes_on_the_results": {"notes": ["By Löwdin's projections, Sn's valence shell holds 1.25 s and 3.08 p electrons, of which the p orbital along the axis of Vzz holds 1.16 electrons, and the two across it 0.96 each on average. These counts move charge from anions to cations, so they compare only between sites with like neighbours, and to about 0.03 electron. In our tests such counts followed large changes of a gradient, but not always those of about 10%. In a few test crystals an s electron was worth about +3.6 mm/s of shift, and a p electron −0.4."]}, "run_times": {"this_property": ["r²SCAN single point with electric field gradients (9 atoms, 2,736 k-points): 21 s on 16 vCPUs (AMD EPYC).", "r²SCAN single point with electric field gradients (9 atoms, 1,215 k-points): 40 s on 4 vCPUs (AMD EPYC).", "r²SCAN single point (9 atoms, 588 k-points): 31 s on 4 vCPUs (AMD EPYC).", "Together these used 10 vCPU-minutes."]}}